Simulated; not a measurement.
{"formula": "Na3Ca3OsO8", "space_group": "R-3m", "property": "electric field gradients and quadrupole couplings", "method": {"name": "r²SCAN", "program": "dft", "known_error": "These runs use the DFT code's usual PAW data, as the ground state did."}, "notes": ["The gradients are for atoms at rest. Vzz is the tensor's principal value of largest size. A coupling is the size of eQVzz/h, for the isotope's tabulated quadrupole moment Q (Stone, IAEA, INDC(NDS)-0833, 2021). A site's number counts its element's sites in the structure's order.", "Spin–orbit coupling is left out, which can move the gradients at and beside Os. In our tests it moved some heavy elements' by next to nothing, and Bi's in Bi₂Se₃ by over half.", "We haven't compared a gradient at Os with measurement, so the known error doesn't cover it.", "The gradients are those of the magnetic state, whose order, uneven filling of the orbitals or slight distortion can give a site a gradient or an asymmetry that the structure's symmetry forbids. Where it makes a site's atoms differ, the largest is given. An NQR line leaves out the hyperfine field of that order, which would split it.", "The gradient at Os depends on how its open d shell is filled, which spin–orbit coupling, left out here, can change. In our tests on four salts of Fe with nearly degenerate d orbitals, the splittings were mostly 1.6 to 3 times too large.", "The remaining notes are on the crystal's structure and ground state.", "The magnetic orders were compared without spin–orbit coupling, which is strong on Os, and can change which is lowest.", "r²SCAN can choose the wrong magnetic order, or give one to a crystal that really has none."], "caution": "Some of these results are doubtful; see the notes after them.", "values": {"sites": {"Na": {"Vzz_1e21_V_per_m2": 1.19, "asymmetry": 0.7, "isotope": "23Na", "quadrupole_coupling_size_MHz": 2.98, "highest_NQR_line_MHz": 1.61}, "Ca": {"Vzz_1e21_V_per_m2": -6.02, "asymmetry": 0.84, "isotope": "43Ca", "quadrupole_coupling_size_MHz": 5.94, "highest_NQR_line_MHz": 1.17}, "Os": {"Vzz_1e21_V_per_m2": -27.3, "asymmetry": 0.0, "Vzz_axis": "along c", "isotope": "189Os", "quadrupole_coupling_size_MHz": 567, "highest_NQR_line_MHz": 284}, "O1": {"Vzz_1e21_V_per_m2": 0.27, "asymmetry": 0.0, "isotope": "17O", "quadrupole_coupling_size_MHz": 0.165, "highest_NQR_line_MHz": 0.05}, "O2": {"Vzz_1e21_V_per_m2": 4.16, "asymmetry": 0.82, "isotope": "17O", "quadrupole_coupling_size_MHz": 2.57, "highest_NQR_line_MHz": 0.701}}}, "structure": {"cell": {"a": 6.677, "c": 16.344}, "sites": [["Na", "9d", 0.5, 0, 0.5], ["Ca", "9e", 0.5, 0, 0], ["Os", "3a", 0, 0, 0], ["O", "6c", 0, 0, 0.26], ["O", "18h", 0.1358, 0.8642, 0.0653]], "relaxed_in": "r²SCAN", "starting_structure": "a calculated one from the Alexandria database"}, "ground_state": {"method": "r²SCAN", "program": "dft", "energy_above_hull_meV_per_atom": 49, "magnetic_order": "ferromagnetic", "kind_of_order_is_decided_in_this_method": false}, "notes_on_the_results": {"notes": ["Where the asymmetry is near 1, Vzz's sign and axis say little.", "The remaining notes are on the crystal's structure and ground state.", "The magnetic order is undecided, since the lowest states are too close to rank with confidence.", "Without a U, the gap in r²SCAN of a compound with moments on an open d shell can be several times too narrow."]}, "run_times": {"this_property": ["r²SCAN single point with electric field gradients (15 atoms, 1,024 k-points, spin-polarised): 2.6 min on 4 vCPUs (Intel Xeon).", "r²SCAN single point with electric field gradients on a coarser k-mesh as a check (15 atoms, 432 k-points, spin-polarised): 54 s on 4 vCPUs (Intel Xeon).", "Together these used 14 vCPU-minutes."]}}